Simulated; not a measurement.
{"material": "amorphous Ti₀.₇Al₀.₃O₁.₈₅ on 4H-SiC", "family": "amorphous insulators on GaN and silicon carbide", "design": {"channel": "4H-SiC", "host": "Ti", "guest": "Al", "share": 0.3, "nitrogen": 0}, "what": "one periodic stack of amorphous Ti₀.₇Al₀.₃O₁.₈₅ and 4H-SiC(0001), with two interfaces", "formula": "Al10Ti24C120H24O75Si120", "method": "Quenched from the melt with the learned potential PET-MAD, and partly relaxed in r²SCAN with the channel's inner planes held. The barriers use this stack's line-up, HSE06 edges for the channel, and dielectric-dependent PBE0 edges for the vibrating glass. The channel is two mirrored halves, whose backs are capped with hydrogen and face each other across a gap.", "check_against_measurements": {"summary": "Barriers for holes were compared with 18 photoemission values from three groups, mostly of simple oxides on GaN. A change of insulator within one group's values was 0.63 eV off, against 1.03 eV for predicting no change, but among the metal oxides alone it was hardly better than predicting no change. Barriers for electrons failed the same check (1.6 eV off, no better than no change), and oxynitrides, the interface's own dipole and the other properties are unchecked.", "properties": {"barrier for holes": {"bar": "missed, with an error in a change of 0.63 eV, where 0.5 was allowed and predicting no change gives 1.03", "least_change_taken_as_resolved": "0.65 eV"}}, "failed": {"barrier for electrons": "an error in a change of 1.63 eV, against a bar of 0.50 and 1.60 for predicting no change"}}, "known_limit": "Against 12 measured cases on GaN and SiC, ten of this method's conduction edges were within about 0.8 eV, as often high as low. MgO's was about 3 eV too low, and that of an oxide of Al and Ti 1.5 eV too high. So a change in the barrier for electrons between insulators was no better than predicting none.", "caveats": ["By our own rule, a cell is partly crystallised if its cations' strongest Bragg peak is over half a perfect crystal's. Glassy ones have 0.15 to 0.4 of it, and some lie between.", "The hybrid's gaps of these glasses can miss those of real films by about 2 eV either way. Silica's is 9.9 eV against a measured 8.9 (Afanas'ev and Stesmans, 2000), and MgO's barriers on GaN are 2.3 eV for holes and 0.1 for electrons, against a measured 1.2 and 2.8 (Supardan and colleagues, 2019)."], "why_null": "On GaN, this method put the conduction edge about 3 eV too low for MgO, and 1.5 eV too high for an oxide of Al and Ti, so it gives no barrier for electrons for insulators like those.", "quench_ps": 13.8, "partly_crystallised": false, "strongest_bragg_peak_of_the_cations": 0.273, "barriers_ev": {"electrons": null, "holes": 1.878}, "r2scan_gap_at_one_k_point_ev": 1.616, "largest_force_left_ev_angstrom": 0.056, "structure_from_learned_potential": {"lattice_angstrom": [[9.228, 5.328, 0.0], [-9.228, 5.328, 0.0], [0.0, 0.0, 43.67]], "sites_fractional": [["Si", 0.0005, 0.5021, 0.6266], ["Si", 0.1626, 0.8297, 0.6271], ["Si", 0.9971, 0.0022, 0.6243], ["Si", 0.1603, 0.3305, 0.6283], ["Si", 0.334, 0.6702, 0.628], ["Si", 0.325, 0.1648, 0.6277], ["Si", 0.4962, 0.4982, 0.6277], ["Si", 0.6679, 0.8361, 0.6269], ["Si", 0.4952, 0.0015, 0.6284], ["Si", 0.657, 0.332, 0.6279], ["Si", 0.8342, 0.6721, 0.6285], ["Si", 0.8319, 0.1723, 0.6278], ["C", 0.1674, 0.6665, 0.6121], ["C", 0.3287, 0.0002, 0.6134], ["C", 0.1636, 0.1684, 0.6121], ["C", 0.3296, 0.5, 0.6145], ["C", 0.5003, 0.8353, 0.6137], ["C", 0.4926, 0.3316, 0.6125], ["C", 0.6648, 0.6665, 0.6137], ["C", 0.8301, 0.0034, 0.6125], ["C", 0.6634, 0.168, 0.6137], ["C", 0.8301, 0.5014, 0.6149], ["C", 0.998, 0.8343, 0.6123], ["C", 0.9985, 0.335, 0.6126], ["Si", 0.1672, 0.6665, 0.5696], ["Si", 0.3326, 0.0003, 0.5702], ["Si", 0.1667, 0.1674, 0.5694], ["Si", 0.3322, 0.4998, 0.5705], ["Si", 0.4999, 0.8337, 0.5702], ["Si", 0.4984, 0.3327, 0.5698], ["Si", 0.6664, 0.6663, 0.5701], ["Si", 0.8323, 0.0008, 0.5695], ["Si", 0.666, 0.1669, 0.5703], ["Si", 0.8325, 0.5003, 0.5706], ["Si", 0.9997, 0.8331, 0.5695], ["Si", 0.0, 0.3336, 0.5698], ["C", 0.1667, 0.5, 0.5556], ["C", 0.3333, 0.8333, 0.5556], ["C", 0.1667, 1.0, 0.5556], ["C", 0.3333, 0.3333, 0.5556], ["C", 0.5, 0.6667, 0.5556], ["C", 0.5, 0.1667, 0.5556], ["C", 0.6667, 0.5, 0.5556], ["C", 0.8333, 0.8333, 0.5556], ["C", 0.6667, 1.0, 0.5556], ["C", 0.8333, 0.3333, 0.5556], ["C", 0.0, 0.6667, 0.5556], ["C", 0.0, 0.1667, 0.5556], ["Si", 0.1667, 0.5, 0.5122], ["Si", 0.3333, 0.8333, 0.5122], ["Si", 0.1667, 1.0, 0.5122], ["Si", 0.3333, 0.3333, 0.5122], ["Si", 0.5, 0.6667, 0.5122], ["Si", 0.5, 0.1667, 0.5122], ["Si", 0.6667, 0.5, 0.5122], ["Si", 0.8333, 0.8333, 0.5122], ["Si", 0.6667, 1.0, 0.5122], ["Si", 0.8333, 0.3333, 0.5122], ["Si", 0.0, 0.6667, 0.5122], ["Si", 0.0, 0.1667, 0.5122], ["C", 0.1667, 0.6667, 0.4978], ["C", 0.3333, 0.0, 0.4978], ["C", 0.1667, 0.1667, 0.4978], ["C", 0.3333, 0.5, 0.4978], ["C", 0.5, 0.8333, 0.4978], ["C", 0.5, 0.3333, 0.4978], ["C", 0.6667, 0.6667, 0.4978], ["C", 0.8333, 0.0, 0.4978], ["C", 0.6667, 0.1667, 0.4978], ["C", 0.8333, 0.5, 0.4978], ["C", 0.0, 0.8333, 0.4978], ["C", 0.0, 0.3333, 0.4978], ["Si", 0.1667, 0.6667, 0.4545], ["Si", 0.3333, 0.0, 0.4545], ["Si", 0.1667, 0.1667, 0.4545], ["Si", 0.3333, 0.5, 0.4545], ["Si", 0.5, 0.8333, 0.4545], ["Si", 0.5, 0.3333, 0.4545], ["Si", 0.6667, 0.6667, 0.4545], ["Si", 0.8333, 0.0, 0.4545], ["Si", 0.6667, 0.1667, 0.4545], ["Si", 0.8333, 0.5, 0.4545], ["Si", 0.0, 0.8333, 0.4545], ["Si", 0.0, 0.3333, 0.4545], ["C", 1.0, 0.5, 0.4403], ["C", 0.1667, 0.8333, 0.4403], ["C", 0.0, 0.0, 0.4403], ["C", 0.1667, 0.3333, 0.4403], ["C", 0.3333, 0.6667, 0.4403], ["C", 0.3333, 0.1667, 0.4403], ["C", 0.5, 0.5, 0.4403], ["C", 0.6667, 0.8333, 0.4403], ["C", 0.5, 1.0, 0.4403], ["C", 0.6667, 0.3333, 0.4403], ["C", 0.8333, 0.6667, 0.4403], ["C", 0.8333, 0.1667, 0.4403], ["Si", 1.0, 0.5, 0.3969], ["Si", 0.1667, 0.8333, 0.3969], ["Si", 0.0, 0.0, 0.3969], ["Si", 0.1667, 0.3333, 0.3969], ["Si", 0.3333, 0.6667, 0.3969], ["Si", 0.3333, 0.1667, 0.3969], ["Si", 0.5, 0.5, 0.3969], ["Si", 0.6667, 0.8333, 0.3969], ["Si", 0.5, 1.0, 0.3969], ["Si", 0.6667, 0.3333, 0.3969], ["Si", 0.8333, 0.6667, 0.3969], ["Si", 0.8333, 0.1667, 0.3969], ["C", 0.1667, 0.6667, 0.3825], ["C", 0.3333, 0.0, 0.3825], ["C", 0.1667, 0.1667, 0.3825], ["C", 0.3333, 0.5, 0.3825], ["C", 0.5, 0.8333, 0.3825], ["C", 0.5, 0.3333, 0.3825], ["C", 0.6667, 0.6667, 0.3825], ["C", 0.8333, 0.0, 0.3825], ["C", 0.6667, 0.1667, 0.3825], ["C", 0.8333, 0.5, 0.3825], ["C", 0.0, 0.8333, 0.3825], ["C", 0.0, 0.3333, 0.3825], ["H", 0.1667, 0.6667, 0.358], ["H", 0.3333, 0.0, 0.358], ["H", 0.1667, 0.1667, 0.358], ["H", 0.3333, 0.5, 0.358], ["H", 0.5, 0.8333, 0.358], ["H", 0.5, 0.3333, 0.358], ["H", 0.6667, 0.6667, 0.358], ["H", 0.8333, 0.0, 0.358], ["H", 0.6667, 0.1667, 0.358], ["H", 0.8333, 0.5, 0.358], ["H", 0.0, 0.8333, 0.358], ["H", 0.0, 0.3333, 0.358], ["Si", 0.0017, 0.5025, 0.0016], ["Si", 0.1653, 0.838, 0.9981], ["Si", 0.0009, 0.0023, 0.0], ["Si", 0.1688, 0.3336, 0.0004], ["Si", 0.3337, 0.6694, 0.9986], ["Si", 0.3385, 0.1678, 0.0003], ["Si", 0.4971, 0.4986, 0.9997], ["Si", 0.6694, 0.8423, 0.0003], ["Si", 0.5034, 0.0041, 0.9982], ["Si", 0.6717, 0.3374, 0.0021], ["Si", 0.8298, 0.6672, 0.9996], ["Si", 0.8381, 0.1707, 0.0009], ["C", 0.1683, 0.672, 0.0132], ["C", 0.3349, 1.0, 0.0135], ["C", 0.1703, 0.1672, 0.0144], ["C", 0.3329, 0.5025, 0.014], ["C", 0.4994, 0.8365, 0.0136], ["C", 0.5025, 0.3353, 0.015], ["C", 0.6641, 0.6691, 0.0133], ["C", 0.8375, 0.0047, 0.0152], ["C", 0.6692, 0.1677, 0.0147], ["C", 0.8355, 0.5046, 0.0152], ["C", 0.9983, 0.8339, 0.0136], ["C", 0.0036, 0.3359, 0.0151], ["Si", 0.1674, 0.6683, 0.0571], ["Si", 0.3336, 0.9996, 0.0572], ["Si", 0.1673, 0.1666, 0.0576], ["Si", 0.3332, 0.5007, 0.0574], ["Si", 0.4995, 0.834, 0.0571], ["Si", 0.5001, 0.3336, 0.0579], ["Si", 0.666, 0.6671, 0.0572], ["Si", 0.8342, 0.0009, 0.058], ["Si", 0.6668, 0.1661, 0.0578], ["Si", 0.8337, 0.5011, 0.0581], ["Si", 0.9998, 0.8334, 0.0573], ["Si", 0.0007, 0.3335, 0.058], ["C", 0.1667, 0.5, 0.0719], ["C", 0.3333, 0.8333, 0.0719], ["C", 0.1667, 1.0, 0.0719], ["C", 0.3333, 0.3333, 0.0719], ["C", 0.5, 0.6667, 0.0719], ["C", 0.5, 0.1667, 0.0719], ["C", 0.6667, 0.5, 0.0719], ["C", 0.8333, 0.8333, 0.0719], ["C", 0.6667, 1.0, 0.0719], ["C", 0.8333, 0.3333, 0.0719], ["C", 0.0, 0.6667, 0.0719], ["C", 0.0, 0.1667, 0.0719], ["Si", 0.1667, 0.5, 0.1153], ["Si", 0.3333, 0.8333, 0.1153], ["Si", 0.1667, 1.0, 0.1153], ["Si", 0.3333, 0.3333, 0.1153], ["Si", 0.5, 0.6667, 0.1153], ["Si", 0.5, 0.1667, 0.1153], ["Si", 0.6667, 0.5, 0.1153], ["Si", 0.8333, 0.8333, 0.1153], ["Si", 0.6667, 1.0, 0.1153], ["Si", 0.8333, 0.3333, 0.1153], ["Si", 0.0, 0.6667, 0.1153], ["Si", 0.0, 0.1667, 0.1153], ["C", 0.1667, 0.6667, 0.1298], ["C", 0.3333, 0.0, 0.1298], ["C", 0.1667, 0.1667, 0.1298], ["C", 0.3333, 0.5, 0.1298], ["C", 0.5, 0.8333, 0.1298], ["C", 0.5, 0.3333, 0.1298], ["C", 0.6667, 0.6667, 0.1298], ["C", 0.8333, 0.0, 0.1298], ["C", 0.6667, 0.1667, 0.1298], ["C", 0.8333, 0.5, 0.1298], ["C", 0.0, 0.8333, 0.1298], ["C", 0.0, 0.3333, 0.1298], ["Si", 0.1667, 0.6667, 0.173], ["Si", 0.3333, 0.0, 0.173], ["Si", 0.1667, 0.1667, 0.173], ["Si", 0.3333, 0.5, 0.173], ["Si", 0.5, 0.8333, 0.173], ["Si", 0.5, 0.3333, 0.173], ["Si", 0.6667, 0.6667, 0.173], ["Si", 0.8333, 0.0, 0.173], ["Si", 0.6667, 0.1667, 0.173], ["Si", 0.8333, 0.5, 0.173], ["Si", 0.0, 0.8333, 0.173], ["Si", 0.0, 0.3333, 0.173], ["C", 1.0, 0.5, 0.1873], ["C", 0.1667, 0.8333, 0.1873], ["C", 0.0, 0.0, 0.1873], ["C", 0.1667, 0.3333, 0.1873], ["C", 0.3333, 0.6667, 0.1873], ["C", 0.3333, 0.1667, 0.1873], ["C", 0.5, 0.5, 0.1873], ["C", 0.6667, 0.8333, 0.1873], ["C", 0.5, 1.0, 0.1873], ["C", 0.6667, 0.3333, 0.1873], ["C", 0.8333, 0.6667, 0.1873], ["C", 0.8333, 0.1667, 0.1873], ["Si", 1.0, 0.5, 0.2306], ["Si", 0.1667, 0.8333, 0.2306], ["Si", 0.0, 0.0, 0.2306], ["Si", 0.1667, 0.3333, 0.2306], ["Si", 0.3333, 0.6667, 0.2306], ["Si", 0.3333, 0.1667, 0.2306], ["Si", 0.5, 0.5, 0.2306], ["Si", 0.6667, 0.8333, 0.2306], ["Si", 0.5, 1.0, 0.2306], ["Si", 0.6667, 0.3333, 0.2306], ["Si", 0.8333, 0.6667, 0.2306], ["Si", 0.8333, 0.1667, 0.2306], ["C", 0.1667, 0.6667, 0.2451], ["C", 0.3333, 0.0, 0.2451], ["C", 0.1667, 0.1667, 0.2451], ["C", 0.3333, 0.5, 0.2451], ["C", 0.5, 0.8333, 0.2451], ["C", 0.5, 0.3333, 0.2451], ["C", 0.6667, 0.6667, 0.2451], ["C", 0.8333, 0.0, 0.2451], ["C", 0.6667, 0.1667, 0.2451], ["C", 0.8333, 0.5, 0.2451], ["C", 0.0, 0.8333, 0.2451], ["C", 0.0, 0.3333, 0.2451], ["H", 0.1667, 0.6667, 0.2696], ["H", 0.3333, 0.0, 0.2696], ["H", 0.1667, 0.1667, 0.2696], ["H", 0.3333, 0.5, 0.2696], ["H", 0.5, 0.8333, 0.2696], ["H", 0.5, 0.3333, 0.2696], ["H", 0.6667, 0.6667, 0.2696], ["H", 0.8333, 0.0, 0.2696], ["H", 0.6667, 0.1667, 0.2696], ["H", 0.8333, 0.5, 0.2696], ["H", 0.0, 0.8333, 0.2696], ["H", 0.0, 0.3333, 0.2696], ["Ti", 0.1352, 0.1562, 0.6929], ["O", 0.9871, 0.3246, 0.913], ["O", 0.5169, 0.0267, 0.9602], ["O", 0.2195, 0.4614, 0.7664], ["O", 0.3319, 0.6716, 0.9611], ["O", 0.3586, 0.1703, 0.9625], ["O", 0.9156, 0.223, 0.7893], ["Ti", 0.2119, 0.7014, 0.8515], ["Ti", 0.9523, 0.3417, 0.6937], ["Ti", 0.2148, 0.8281, 0.7559], ["Ti", 0.9245, 0.6703, 0.8082], ["O", 0.6838, 0.2006, 0.9189], ["O", 0.8532, 0.7404, 0.8445], ["O", 0.6465, 0.558, 0.8911], ["O", 0.2958, 0.0225, 0.76], ["O", 0.7447, 0.6427, 0.7841], ["O", 0.1294, 0.5202, 0.7111], ["O", 0.4764, 0.4747, 0.9626], ["O", 0.0339, 0.7349, 0.7727], ["Ti", 0.7986, 0.2828, 0.8089], ["O", 0.1685, 0.3173, 0.9629], ["O", 0.2945, 0.2878, 0.7151], ["O", 0.6841, 0.8377, 0.665], ["O", 0.8479, 0.7046, 0.6661], ["Al", 0.1781, 0.676, 0.6854], ["O", 0.5444, 0.2108, 0.8647], ["O", 0.8526, 0.1839, 0.963], ["Al", 0.5257, 0.3635, 0.8761], ["O", 0.3293, 0.115, 0.819], ["O", 0.1569, 0.8561, 0.9605], ["O", 0.5888, 0.4783, 0.8372], ["O", 0.4, 0.897, 0.8441], ["O", 0.2623, 0.8269, 0.7138], ["O", 0.1492, 0.8006, 0.6631], ["O", 0.1191, 0.1359, 0.7777], ["O", 0.8519, 0.034, 0.9152], ["O", 0.5687, 0.7792, 0.916], ["O", 0.7381, 0.3222, 0.7727], ["Ti", 0.6506, 0.3122, 0.7377], ["Al", 0.4415, 0.9805, 0.7032], ["O", 0.9902, 0.4903, 0.9646], ["O", 0.1025, 0.7884, 0.8348], ["Ti", 0.2079, 0.2389, 0.8428], ["O", 0.4842, 0.9985, 0.6647], ["Al", 0.67, 0.6548, 0.8557], ["O", 0.1063, 0.3179, 0.8533], ["O", 0.8482, 0.4989, 0.9143], ["O", 0.6801, 0.3355, 0.9647], ["O", 0.9344, 0.8103, 0.9074], ["Ti", 0.5173, 0.4721, 0.7985], ["Ti", 0.6736, 0.9764, 0.9295], ["O", 0.4972, 0.3299, 0.7714], ["Ti", 0.3821, 0.6532, 0.9215], ["Ti", 0.8627, 0.3636, 0.9372], ["O", 0.813, 0.6589, 0.9622], ["Ti", 0.0107, 0.1722, 0.935], ["O", 0.6203, 0.9957, 0.8853], ["O", 0.0076, 0.9808, 0.7147], ["O", 0.4882, 0.2988, 0.9165], ["O", 0.3058, 0.1692, 0.6656], ["Ti", 0.5279, 0.7426, 0.6972], ["O", 0.6152, 0.4459, 0.7185], ["O", 0.3388, 0.7221, 0.8868], ["Al", 0.5064, 0.8378, 0.8656], ["O", 0.6815, 0.8815, 0.9644], ["Ti", 0.6884, 0.7517, 0.7634], ["O", 0.1604, 0.1529, 0.9191], ["O", 0.5819, 0.7465, 0.8488], ["O", 0.9908, 0.007, 0.6617], ["O", 0.5365, 0.8901, 0.7155], ["O", 0.0029, 0.0094, 0.9624], ["O", 0.067, 0.5623, 0.8725], ["O", 0.5035, 0.64, 0.7829], ["Al", 0.4597, 0.0776, 0.8344], ["O", 0.0167, 0.5088, 0.6641], ["O", 0.5023, 0.1593, 0.7166], ["O", 0.2514, 0.6048, 0.8245], ["O", 0.8451, 0.1964, 0.6649], ["O", 0.6232, 0.3271, 0.6643], ["Ti", 0.7946, 0.6295, 0.9211], ["O", 0.6248, 0.1303, 0.8157], ["Ti", 0.3468, 0.334, 0.9346], ["Ti", 0.489, 0.3415, 0.6894], ["O", 0.1918, 0.9364, 0.895], ["O", 0.3404, 0.6836, 0.6662], ["O", 0.4926, 0.4909, 0.6653], ["O", 0.3251, 0.7698, 0.7728], ["O", 0.8061, 0.9393, 0.7694], ["Ti", 0.0369, 0.8727, 0.8641], ["O", 0.0701, 0.0379, 0.8504], ["O", 0.8337, 0.2817, 0.8564], ["O", 0.3438, 0.3044, 0.8697], ["O", 0.8131, 0.3362, 0.7147], ["O", 0.33, 0.3582, 0.808], ["Ti", 0.9614, 0.1269, 0.7629], ["O", 0.3341, 0.4688, 0.9127], ["O", 0.8832, 0.4955, 0.8154], ["O", 0.4121, 0.5878, 0.7196], ["Al", 0.0071, 0.3791, 0.8729], ["Ti", 0.3101, 0.172, 0.7817], ["Ti", 0.857, 0.8509, 0.6892], ["O", 0.7041, 0.7595, 0.7193], ["Al", 0.5336, 0.1949, 0.9427], ["O", 0.1403, 0.3073, 0.6659], ["Ti", 0.2321, 0.4366, 0.7279], ["Al", 0.3241, 0.6196, 0.7885], ["O", 0.0292, 0.2393, 0.7216], ["Ti", 0.113, 0.9486, 0.9298], ["Al", 0.6803, 0.1775, 0.8784]]}, "structure_after_r2scan": {"lattice_angstrom": [[9.228, 5.328, 0.0], [-9.228, 5.328, 0.0], [0.0, 0.0, 43.67]], "sites_fractional": [["Si", 0.0009, 0.5007, 0.6266], ["Si", 0.1636, 0.8281, 0.6277], ["Si", 0.9994, 0.0003, 0.6245], ["Si", 0.1603, 0.3289, 0.6279], ["Si", 0.3347, 0.6679, 0.6277], ["Si", 0.3264, 0.1646, 0.6277], ["Si", 0.4978, 0.4998, 0.6272], ["Si", 0.6693, 0.8353, 0.6266], ["Si", 0.4957, 0.9996, 0.6288], ["Si", 0.6569, 0.3308, 0.6284], ["Si", 0.8352, 0.6706, 0.6281], ["Si", 0.8323, 0.171, 0.628], ["C", 0.168, 0.6654, 0.6123], ["C", 0.3296, 0.9991, 0.6139], ["C", 0.1644, 0.167, 0.6121], ["C", 0.3301, 0.4984, 0.6143], ["C", 0.5011, 0.8343, 0.6138], ["C", 0.494, 0.3324, 0.6128], ["C", 0.6662, 0.6664, 0.6134], ["C", 0.8322, 0.0029, 0.613], ["C", 0.6633, 0.1669, 0.6142], ["C", 0.8304, 0.4996, 0.6151], ["C", 0.9997, 0.833, 0.6124], ["C", 0.9986, 0.3338, 0.6126], ["Si", 0.1673, 0.6663, 0.5697], ["Si", 0.3326, 1.0, 0.5704], ["Si", 0.1667, 0.167, 0.5694], ["Si", 0.3322, 0.4993, 0.5703], ["Si", 0.5002, 0.8335, 0.5702], ["Si", 0.4986, 0.3328, 0.5699], ["Si", 0.6667, 0.6663, 0.57], ["Si", 0.8327, 0.0008, 0.5697], ["Si", 0.6659, 0.1667, 0.5705], ["Si", 0.8325, 0.4998, 0.5706], ["Si", 0.0002, 0.8329, 0.5696], ["Si", 1.0, 0.3334, 0.5697], ["C", 0.1667, 0.5, 0.5556], ["C", 0.3333, 0.8333, 0.5556], ["C", 0.1667, 1.0, 0.5556], ["C", 0.3333, 0.3333, 0.5556], ["C", 0.5, 0.6667, 0.5556], ["C", 0.5, 0.1667, 0.5556], ["C", 0.6667, 0.5, 0.5556], ["C", 0.8333, 0.8333, 0.5556], ["C", 0.6667, 1.0, 0.5556], ["C", 0.8333, 0.3333, 0.5556], ["C", 0.0, 0.6667, 0.5556], ["C", 0.0, 0.1667, 0.5556], ["Si", 0.1667, 0.5, 0.5122], ["Si", 0.3333, 0.8333, 0.5122], ["Si", 0.1667, 1.0, 0.5122], ["Si", 0.3333, 0.3333, 0.5122], ["Si", 0.5, 0.6667, 0.5122], ["Si", 0.5, 0.1667, 0.5122], ["Si", 0.6667, 0.5, 0.5122], ["Si", 0.8333, 0.8333, 0.5122], ["Si", 0.6667, 1.0, 0.5122], ["Si", 0.8333, 0.3333, 0.5122], ["Si", 0.0, 0.6667, 0.5122], ["Si", 0.0, 0.1667, 0.5122], ["C", 0.1667, 0.6667, 0.4978], ["C", 0.3333, 0.0, 0.4978], ["C", 0.1667, 0.1667, 0.4978], ["C", 0.3333, 0.5, 0.4978], ["C", 0.5, 0.8333, 0.4978], ["C", 0.5, 0.3333, 0.4978], ["C", 0.6667, 0.6667, 0.4978], ["C", 0.8333, 0.0, 0.4978], ["C", 0.6667, 0.1667, 0.4978], ["C", 0.8333, 0.5, 0.4978], ["C", 0.0, 0.8333, 0.4978], ["C", 0.0, 0.3333, 0.4978], ["Si", 0.1667, 0.6667, 0.4545], ["Si", 0.3333, 0.0, 0.4545], ["Si", 0.1667, 0.1667, 0.4545], ["Si", 0.3333, 0.5, 0.4545], ["Si", 0.5, 0.8333, 0.4545], ["Si", 0.5, 0.3333, 0.4545], ["Si", 0.6667, 0.6667, 0.4545], ["Si", 0.8333, 0.0, 0.4545], ["Si", 0.6667, 0.1667, 0.4545], ["Si", 0.8333, 0.5, 0.4545], ["Si", 0.0, 0.8333, 0.4545], ["Si", 0.0, 0.3333, 0.4545], ["C", 1.0, 0.5, 0.4403], ["C", 0.1667, 0.8333, 0.4403], ["C", 0.0, 0.0, 0.4403], ["C", 0.1667, 0.3333, 0.4403], ["C", 0.3333, 0.6667, 0.4403], ["C", 0.3333, 0.1667, 0.4403], ["C", 0.5, 0.5, 0.4403], ["C", 0.6667, 0.8333, 0.4403], ["C", 0.5, 1.0, 0.4403], ["C", 0.6667, 0.3333, 0.4403], ["C", 0.8333, 0.6667, 0.4403], ["C", 0.8333, 0.1667, 0.4403], ["Si", 1.0, 0.5, 0.3969], ["Si", 0.1667, 0.8333, 0.3969], ["Si", 0.0, 0.0, 0.3969], ["Si", 0.1667, 0.3333, 0.3969], ["Si", 0.3333, 0.6667, 0.3969], ["Si", 0.3333, 0.1667, 0.3969], ["Si", 0.5, 0.5, 0.3969], ["Si", 0.6667, 0.8333, 0.3969], ["Si", 0.5, 1.0, 0.3969], ["Si", 0.6667, 0.3333, 0.3969], ["Si", 0.8333, 0.6667, 0.3969], ["Si", 0.8333, 0.1667, 0.3969], ["C", 0.1667, 0.6667, 0.3825], ["C", 0.3333, 0.0, 0.3825], ["C", 0.1667, 0.1667, 0.3825], ["C", 0.3333, 0.5, 0.3825], ["C", 0.5, 0.8333, 0.3825], ["C", 0.5, 0.3333, 0.3825], ["C", 0.6667, 0.6667, 0.3825], ["C", 0.8333, 0.0, 0.3825], ["C", 0.6667, 0.1667, 0.3825], ["C", 0.8333, 0.5, 0.3825], ["C", 0.0, 0.8333, 0.3825], ["C", 0.0, 0.3333, 0.3825], ["H", 0.1667, 0.6667, 0.358], ["H", 0.3333, 0.0, 0.358], ["H", 0.1667, 0.1667, 0.358], ["H", 0.3333, 0.5, 0.358], ["H", 0.5, 0.8333, 0.358], ["H", 0.5, 0.3333, 0.358], ["H", 0.6667, 0.6667, 0.358], ["H", 0.8333, 0.0, 0.358], ["H", 0.6667, 0.1667, 0.358], ["H", 0.8333, 0.5, 0.358], ["H", 0.0, 0.8333, 0.358], ["H", 0.0, 0.3333, 0.358], ["Si", 0.0018, 0.4994, 0.0014], ["Si", 0.1656, 0.8356, 0.9983], ["Si", 0.0006, 0.9988, 0.0004], ["Si", 0.169, 0.3303, 0.0004], ["Si", 0.3344, 0.6664, 0.9986], ["Si", 0.3392, 0.1654, 0.0008], ["Si", 0.4976, 0.4958, 0.9996], ["Si", 0.6692, 0.8386, 0.0007], ["Si", 0.5033, 0.0006, 0.9986], ["Si", 0.6721, 0.3344, 0.0019], ["Si", 0.83, 0.6641, 0.9996], ["Si", 0.8381, 0.1678, 0.0011], ["C", 0.1686, 0.6693, 0.0129], ["C", 0.335, 0.9975, 0.0137], ["C", 0.1703, 0.1645, 0.0144], ["C", 0.3333, 0.4996, 0.0139], ["C", 0.4994, 0.8334, 0.0138], ["C", 0.5037, 0.3337, 0.015], ["C", 0.6646, 0.6664, 0.0132], ["C", 0.8373, 0.0019, 0.0153], ["C", 0.6693, 0.1654, 0.0147], ["C", 0.8358, 0.5018, 0.015], ["C", 0.9982, 0.831, 0.0137], ["C", 0.004, 0.3336, 0.0151], ["Si", 0.1673, 0.6677, 0.057], ["Si", 0.3335, 0.999, 0.0572], ["Si", 0.1673, 0.1661, 0.0576], ["Si", 0.3332, 0.5001, 0.0573], ["Si", 0.4994, 0.8334, 0.0572], ["Si", 0.5005, 0.3334, 0.0579], ["Si", 0.6659, 0.6664, 0.0572], ["Si", 0.8342, 0.0005, 0.058], ["Si", 0.6668, 0.1658, 0.0577], ["Si", 0.8336, 0.5006, 0.0579], ["Si", 0.9995, 0.8327, 0.0573], ["Si", 0.0008, 0.3332, 0.0579], ["C", 0.1667, 0.5, 0.0719], ["C", 0.3333, 0.8333, 0.0719], ["C", 0.1667, 1.0, 0.0719], ["C", 0.3333, 0.3333, 0.0719], ["C", 0.5, 0.6667, 0.0719], ["C", 0.5, 0.1667, 0.0719], ["C", 0.6667, 0.5, 0.0719], ["C", 0.8333, 0.8333, 0.0719], ["C", 0.6667, 1.0, 0.0719], ["C", 0.8333, 0.3333, 0.0719], ["C", 0.0, 0.6667, 0.0719], ["C", 0.0, 0.1667, 0.0719], ["Si", 0.1667, 0.5, 0.1153], ["Si", 0.3333, 0.8333, 0.1153], ["Si", 0.1667, 1.0, 0.1153], ["Si", 0.3333, 0.3333, 0.1153], ["Si", 0.5, 0.6667, 0.1153], ["Si", 0.5, 0.1667, 0.1153], ["Si", 0.6667, 0.5, 0.1153], ["Si", 0.8333, 0.8333, 0.1153], ["Si", 0.6667, 1.0, 0.1153], ["Si", 0.8333, 0.3333, 0.1153], ["Si", 0.0, 0.6667, 0.1153], ["Si", 0.0, 0.1667, 0.1153], ["C", 0.1667, 0.6667, 0.1298], ["C", 0.3333, 0.0, 0.1298], ["C", 0.1667, 0.1667, 0.1298], ["C", 0.3333, 0.5, 0.1298], ["C", 0.5, 0.8333, 0.1298], ["C", 0.5, 0.3333, 0.1298], ["C", 0.6667, 0.6667, 0.1298], ["C", 0.8333, 0.0, 0.1298], ["C", 0.6667, 0.1667, 0.1298], ["C", 0.8333, 0.5, 0.1298], ["C", 0.0, 0.8333, 0.1298], ["C", 0.0, 0.3333, 0.1298], ["Si", 0.1667, 0.6667, 0.173], ["Si", 0.3333, 0.0, 0.173], ["Si", 0.1667, 0.1667, 0.173], ["Si", 0.3333, 0.5, 0.173], ["Si", 0.5, 0.8333, 0.173], ["Si", 0.5, 0.3333, 0.173], ["Si", 0.6667, 0.6667, 0.173], ["Si", 0.8333, 0.0, 0.173], ["Si", 0.6667, 0.1667, 0.173], ["Si", 0.8333, 0.5, 0.173], ["Si", 0.0, 0.8333, 0.173], ["Si", 0.0, 0.3333, 0.173], ["C", 1.0, 0.5, 0.1873], ["C", 0.1667, 0.8333, 0.1873], ["C", 0.0, 0.0, 0.1873], ["C", 0.1667, 0.3333, 0.1873], ["C", 0.3333, 0.6667, 0.1873], ["C", 0.3333, 0.1667, 0.1873], ["C", 0.5, 0.5, 0.1873], ["C", 0.6667, 0.8333, 0.1873], ["C", 0.5, 1.0, 0.1873], ["C", 0.6667, 0.3333, 0.1873], ["C", 0.8333, 0.6667, 0.1873], ["C", 0.8333, 0.1667, 0.1873], ["Si", 1.0, 0.5, 0.2306], ["Si", 0.1667, 0.8333, 0.2306], ["Si", 0.0, 0.0, 0.2306], ["Si", 0.1667, 0.3333, 0.2306], ["Si", 0.3333, 0.6667, 0.2306], ["Si", 0.3333, 0.1667, 0.2306], ["Si", 0.5, 0.5, 0.2306], ["Si", 0.6667, 0.8333, 0.2306], ["Si", 0.5, 1.0, 0.2306], ["Si", 0.6667, 0.3333, 0.2306], ["Si", 0.8333, 0.6667, 0.2306], ["Si", 0.8333, 0.1667, 0.2306], ["C", 0.1667, 0.6667, 0.2451], ["C", 0.3333, 0.0, 0.2451], ["C", 0.1667, 0.1667, 0.2451], ["C", 0.3333, 0.5, 0.2451], ["C", 0.5, 0.8333, 0.2451], ["C", 0.5, 0.3333, 0.2451], ["C", 0.6667, 0.6667, 0.2451], ["C", 0.8333, 0.0, 0.2451], ["C", 0.6667, 0.1667, 0.2451], ["C", 0.8333, 0.5, 0.2451], ["C", 0.0, 0.8333, 0.2451], ["C", 0.0, 0.3333, 0.2451], ["H", 0.1667, 0.6667, 0.2696], ["H", 0.3333, 0.0, 0.2696], ["H", 0.1667, 0.1667, 0.2696], ["H", 0.3333, 0.5, 0.2696], ["H", 0.5, 0.8333, 0.2696], ["H", 0.5, 0.3333, 0.2696], ["H", 0.6667, 0.6667, 0.2696], ["H", 0.8333, 0.0, 0.2696], ["H", 0.6667, 0.1667, 0.2696], ["H", 0.8333, 0.5, 0.2696], ["H", 0.0, 0.8333, 0.2696], ["H", 0.0, 0.3333, 0.2696], ["Ti", 0.1294, 0.156, 0.6926], ["O", 0.9873, 0.3127, 0.9127], ["O", 0.5159, 0.0198, 0.9605], ["O", 0.217, 0.4485, 0.7679], ["O", 0.3344, 0.6653, 0.9611], ["O", 0.3624, 0.1687, 0.9632], ["O", 0.9007, 0.1816, 0.7848], ["Ti", 0.216, 0.6816, 0.8518], ["Ti", 0.954, 0.3393, 0.6935], ["Ti", 0.2199, 0.8028, 0.7563], ["Ti", 0.9271, 0.6425, 0.8081], ["O", 0.6848, 0.1904, 0.9188], ["O", 0.8534, 0.7138, 0.8437], ["O", 0.644, 0.5404, 0.891], ["O", 0.2904, 0.9948, 0.7607], ["O", 0.7441, 0.607, 0.783], ["O", 0.1325, 0.5161, 0.7115], ["O", 0.4769, 0.4709, 0.9624], ["O", 0.0387, 0.7057, 0.7726], ["Ti", 0.7988, 0.2557, 0.8067], ["O", 0.1691, 0.3102, 0.9628], ["O", 0.2911, 0.2787, 0.7151], ["O", 0.6873, 0.8347, 0.6649], ["O", 0.8467, 0.6993, 0.6658], ["Al", 0.1795, 0.6688, 0.685], ["O", 0.5446, 0.1935, 0.8642], ["O", 0.854, 0.1786, 0.963], ["Al", 0.5233, 0.345, 0.8758], ["O", 0.3248, 0.0903, 0.8192], ["O", 0.1566, 0.8514, 0.9606], ["O", 0.5876, 0.4572, 0.8374], ["O", 0.403, 0.8795, 0.8442], ["O", 0.2685, 0.8127, 0.7141], ["O", 0.1517, 0.7972, 0.6638], ["O", 0.1177, 0.1148, 0.7764], ["O", 0.8511, 0.0222, 0.9159], ["O", 0.5716, 0.7637, 0.9165], ["O", 0.7459, 0.3118, 0.7722], ["Ti", 0.6501, 0.2978, 0.7378], ["Al", 0.4483, 0.9621, 0.7036], ["O", 0.9909, 0.4841, 0.9643], ["O", 0.1041, 0.7656, 0.8348], ["Ti", 0.2051, 0.2157, 0.8419], ["O", 0.4849, 0.9932, 0.6652], ["Al", 0.6713, 0.636, 0.8552], ["O", 0.1037, 0.2958, 0.8522], ["O", 0.8511, 0.4913, 0.9138], ["O", 0.6814, 0.3289, 0.9643], ["O", 0.93, 0.7969, 0.9068], ["Ti", 0.5182, 0.4458, 0.7984], ["Ti", 0.673, 0.9647, 0.9297], ["O", 0.496, 0.3001, 0.7719], ["Ti", 0.3854, 0.6391, 0.9222], ["Ti", 0.8653, 0.3555, 0.9371], ["O", 0.8137, 0.6524, 0.962], ["Ti", 0.0113, 0.1627, 0.9355], ["O", 0.6176, 0.98, 0.886], ["O", 0.9863, 0.9867, 0.7167], ["O", 0.4866, 0.2853, 0.9163], ["O", 0.3107, 0.1743, 0.6656], ["Ti", 0.5218, 0.716, 0.6958], ["O", 0.602, 0.428, 0.7199], ["O", 0.3417, 0.708, 0.8875], ["Al", 0.5089, 0.8209, 0.8661], ["O", 0.6798, 0.8737, 0.9647], ["Ti", 0.6891, 0.7171, 0.7619], ["O", 0.1595, 0.1399, 0.9194], ["O", 0.5869, 0.732, 0.8494], ["O", 0.9981, 0.0009, 0.6622], ["O", 0.5394, 0.867, 0.7142], ["O", 0.0008, 0.0016, 0.9627], ["O", 0.0689, 0.5417, 0.8721], ["O", 0.507, 0.6129, 0.7833], ["Al", 0.4596, 0.0583, 0.8342], ["O", 0.0194, 0.5064, 0.6642], ["O", 0.5152, 0.1321, 0.7208], ["O", 0.2657, 0.5882, 0.826], ["O", 0.8456, 0.1925, 0.6651], ["O", 0.6205, 0.3263, 0.665], ["Ti", 0.7919, 0.617, 0.921], ["O", 0.6215, 0.1125, 0.814], ["Ti", 0.348, 0.3242, 0.9354], ["Ti", 0.4855, 0.3468, 0.6882], ["O", 0.1871, 0.9157, 0.8951], ["O", 0.3414, 0.675, 0.6662], ["O", 0.4969, 0.5022, 0.6655], ["O", 0.3385, 0.7555, 0.7736], ["O", 0.8081, 0.8993, 0.77], ["Ti", 0.0364, 0.8503, 0.8637], ["O", 0.0668, 0.0145, 0.8499], ["O", 0.8326, 0.2572, 0.8558], ["O", 0.3407, 0.2814, 0.8688], ["O", 0.8178, 0.3409, 0.7142], ["O", 0.3297, 0.334, 0.8077], ["Ti", 0.9575, 0.0893, 0.7593], ["O", 0.3328, 0.4537, 0.9119], ["O", 0.8932, 0.4714, 0.8158], ["O", 0.4126, 0.5708, 0.721], ["Al", 0.0059, 0.3581, 0.872], ["Ti", 0.3077, 0.1465, 0.7817], ["Ti", 0.8497, 0.8434, 0.6884], ["O", 0.7036, 0.7359, 0.7177], ["Al", 0.5352, 0.1862, 0.9428], ["O", 0.1396, 0.3055, 0.6657], ["Ti", 0.2271, 0.4261, 0.7293], ["Al", 0.3338, 0.6038, 0.7895], ["O", 0.031, 0.2381, 0.7208], ["Ti", 0.1079, 0.9353, 0.9293], ["Al", 0.6805, 0.1619, 0.8785]]}, "definitions": "The barrier for holes is the channel's valence edge less the insulator's, and that for electrons is the insulator's conduction edge less the channel's. By our own rule, the glass's valence edge passes over one filled level for every 20 anions, which in oxides usually puts it 0.2 to 0.7 eV under the highest, and with nitrogen can put it further. Its conduction edge passes over up to as many empty levels that are spread over fewer than ten atoms.", "run_times": ["r²SCAN and HSE06 on the channel's crystal (8 atoms): 8 s on 16 vCPUs (Intel Xeon).", "melt, quench and vibrations of the glass with PET-MAD, 6 runs (114 atoms): 1,011 to 3,259 s each on 4 vCPUs (AMD EPYC, Intel Xeon).", "r²SCAN relaxation of the glass in the DFT code, 6 runs (114 atoms): 155 to 1,145 s each on 16 vCPUs (AMD EPYC, Intel Xeon).", "levels of the glass in the DFT code, once with HSE06 and twice with dielectric-dependent PBE0, 6 runs (114 atoms): 428 to 789 s each on 16 vCPUs (AMD EPYC, Intel Xeon).", "melt and quench of the insulator on the channel with PET-MAD, 10 runs (277 atoms): 610 to 2,053 s each on 16 vCPUs (AMD EPYC, Intel Xeon).", "r²SCAN relaxation of the stack in the DFT code, 10 runs (373 atoms): 211 to 459 s each on 16 vCPUs (AMD EPYC, Intel Xeon)."]}